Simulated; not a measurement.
{"formula": "K2AuPO4", "space_group": "P2_1/m", "property": "Mössbauer parameters", "of": {"nucleus": "197Au"}, "method": {"name": "r²SCAN", "program": "dft", "known_error": "Those of linear gold(I) were 11 to 38% too small, and those of square-planar gold(III) up to 1.9 mm/s off, most of all where the measured one is near zero."}, "notes": ["Spin–orbit coupling is left out, which can move the gradients at and beside Au. In our tests it moved some heavy elements' by next to nothing, and Bi's in Bi₂Se₃ by over half.", "Where the asymmetry is near 1, the signs and Vzz's axis say little.", "The remaining notes are on the crystal's structure and ground state.", "In our tests on compounds of Rh, Ir, Pd, Pt or Au with oxygen or a halogen, the gap in r²SCAN was typically 30 to 50% narrower than HSE06's, which may itself be too wide."], "values": {"sites": {"Au": {"isomer_shift_mm_per_s": null, "quadrupole_splitting_mm_per_s": 3.96, "Vzz_1e21_V_per_m2": 32.4, "asymmetry": 0.99}}}, "structure": {"cell": {"a": 6.176, "b": 5.863, "c": 7.507, "beta": 94.5}, "sites": [["K", "2e", 0.1967, 0.25, 0.5473], ["K", "2e", 0.5102, 0.25, 0.1647], ["Au", "2a", 0, 0, 0], ["P", "2e", 0.7159, 0.25, 0.7006], ["O", "2e", 0.519, 0.25, 0.8101], ["O", "2e", 0.6652, 0.25, 0.4998], ["O", "4f", 0.139, 0.532, 0.2535]], "relaxed_in": "r²SCAN", "starting_structure": "a guess, made by putting other elements into another crystal's structure, and relaxing or resizing it with learned potentials"}, "ground_state": {"method": "r²SCAN", "program": "dft", "energy_above_hull_meV_per_atom": 0, "magnetic_order": "none"}, "notes_on_the_results": {"notes": ["The parameters are for atoms at rest. Velocities are for the γ ray of 77.3 keV. The splitting has the sign of eQVzz, for the ground level's tabulated quadrupole moment Q of +547 mb (Stone, IAEA, INDC(NDS)-0833, 2021).", "At Au the isomer shift comes out as +1.32 mm/s.", "At Au the asymmetry is so near 1 that the quadrupole splitting and Vzz have no sign.", "By Löwdin's projections in the DFT code, Au's d orbitals hold 9.57 electrons, and dxy + dx²−y² − (dxz + dyz)/2 − dz² is −0.19, with z along the axis of Vzz. These counts move charge from anions to cations, so they compare only between sites with like neighbours, and to about 0.03 electron. A positive imbalance makes Vzz more positive, but uneven p orbitals, which aren't counted, often outweigh it.", "The isomer shift is against a source in Pt, from the density at the nucleus by a straight line that is fitted to the measured shifts of 12 sites. It misses those by nearly a fifth of their range, so the shift isn't given as a value."]}, "run_times": {"this_property": ["r²SCAN single point with electric field gradients (16 atoms, 150 k-points): 36 s on 4 vCPUs (Intel Xeon).", "r²SCAN single point (16 atoms, 150 k-points): 14 s on 16 vCPUs (Intel Xeon).", "Together these used 6.1 vCPU-minutes."]}}